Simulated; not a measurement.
{"formula": "InTaO4", "space_group": "P2/c", "property": "the band gap in LAK, TASK, mTASK or HLE17, semilocal stand-ins for a hybrid", "method": {"name": "a meta-GGA made for gaps, starting from the crystal as relaxed in r²SCAN", "program": "VASP 6.6.1", "settings": {"functional": "mTASK"}, "run_in": "mTASK", "in_general": "Each meta-GGA is self-consistent on the ground state's structure and magnetic order, without spin–orbit coupling. In our tests against measured gaps, mean errors for s–p semiconductors and wide-gap insulators were: TASK +0.1 and −0.5 eV, mTASK +0.4 and +0.5, LAK −0.2 and −2.4, HLE17 −0.3 and −1.7, and r²SCAN −0.6 and −2.5. All were low for oxides with empty d shells, and TASK averaged −0.7 in oxides and fluorides. VASP gives the levels, and our own scripts find the band edges. Any check in GPAW calls Libxc through a wrapper of our own for LAK and HLE17, and makes some of its PAW files afresh."}, "structure": {"cell": {"a": 4.843, "b": 5.799, "c": 5.168, "beta": 91.31}, "sites": [["In", "2e", 0, 0.1772, 0.25], ["Ta", "2f", 0.5, 0.6733, 0.25], ["O", "4g", 0.2404, 0.1202, 0.5994], ["O", "4g", 0.2856, 0.3969, 0.0633]], "relaxed_in": "r²SCAN", "starting_structure": "a measured one from the Crystallography Open Database"}, "values": {"band_gap_in_mTASK_in_eV": 5.15, "excess_of_the_least_direct_gap_over_the_band_gap_in_mTASK_in_eV": 0.19}, "notes_on_the_results": {"notes": ["Band gap in mTASK, by VASP, on the structure that r²SCAN gave: 5.15 eV, indirect, from a point near k = (0.32, 0, −0.27) to a point near k = (0.15, 0, 0.47). The least direct gap is 5.34 eV, at a point near k = (0.22, 0, −0.41). Here k is in the reciprocal axes of the conventional cell.", "Band gap in r²SCAN itself, by our DFT code in the ground state: 4.26 eV, indirect, from a point near k = (0.33, 0, −0.26) to a point near k = (0.13, 0, 0.45)."]}, "run_times": {"this_calculation": ["VASP, mTASK ground state and band-edge search (12 atoms, 72 k-points): 13 min on 16 vCPUs (AMD EPYC)."]}}